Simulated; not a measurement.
{"formula": "Li2Cu3(SeO3)2(SeO4)2", "space_group": "C2/c", "property": "relaxed structure and formation energy", "method": {"name": "r²SCAN", "program": "dft", "known_error": "On oxides and halides in our tests, it missed measured formation enthalpies by 0.07 eV per atom and volumes by 1% on average. Its competing phases and elements may have used any of our builds. Put on one zero, their energies agreed within 0.13 meV per atom in nine of ten, but about one magnetic run in fifty ended in another state."}, "notes": ["A learned potential took the relaxation's first steps, and DFT finished it. No distortion of lower symmetry was looked for, except any that an order of spins or orbitals brings, so the crystal may be unstable against one.", "The hull is built from a list of measured and predicted phases of these elements, in the same method. Most of those were relaxed by a learned potential and then loosely by DFT, which in a few left the potential's cell as it was.", "In our tests the cohesive energies of 22 transition metals missed by 0.4 eV per atom on average, and a compound carries its elements' errors in proportion.", "A label such as Cu1 counts that element's sites, in the structure's order.", "The formation energy is relative to bcc Li, fcc Cu, trigonal Se and O₂ molecules.", "Our list of phases has no other structure of this formula, so none was compared.", "r²SCAN binds monovalent Cu in oxides too weakly against divalent Cu and the metal, by about 0.1 eV for each Cu atom in our test against measurement. So it makes Cu₂O unstable against CuO and Cu, though the real one is stable.", "Its gap is called direct or indirect in the zone of the magnetic cell, which is twice as large as the crystal's primitive cell and folds its bands.", "r²SCAN can choose the wrong magnetic order, or give one to a crystal that really has none."], "caution": "Some of these results are doubtful; see the notes after them.", "values": {"formation_energy_eV_per_atom": -1.005, "energy_above_hull_meV_per_atom": 0, "cohesive_energy_eV_per_atom": 3.82, "band_gap_eV": 1.55, "gap_is_direct": false, "least_direct_gap_eV": 1.57, "density_g_per_cm3": 4.2, "volume_Å3_per_atom": 12.79, "magnetic_order": "antiferromagnetic", "kind_of_order_is_decided_in_this_method": true, "net_moment_μB_per_formula_unit": 0.0, "dimensions_of_bonding": 3, "is_polar": false, "nearest_neighbours_Å": {"Se–O": 1.64, "Cu–O": 1.9, "Li–O": 1.99}, "neighbours": {"Li": "5 O (4 at 1.99 to 2.01 and 1 at 2.83 Å) [1 more O at 3.01 Å]", "Cu1": "6 O (2 at 1.90, 2 at 1.99 and 2 at 2.67 Å) [CuO₄ square]", "Cu2": "5 O (4 at 1.94 to 1.97 and 1 at 2.35 Å) [distorted CuO₅ square pyramid; 1 more O at 2.83 Å]", "Se1": "4 O (2 at 1.64, 1 at 1.66 and 1 at 1.67 Å) [SeO₄ tetrahedron, angles 106 to 113°]", "Se2": "3 O (1 at 1.70, 1 at 1.71 and 1 at 1.76 Å) [SeO₃ trigonal pyramid]", "O1": "1 Se at 1.66 Å and 2 Cu at 1.94 and 2.67 Å", "O2": "1 Se at 1.67 Å and 1 Cu at 1.99 Å (Se–O–Cu 130°)", "O3": "1 Se at 1.76 Å and 2 Cu at 1.90 and 1.97 Å", "O4": "1 Se at 1.64 Å, 1 Li at 2.01 Å and 1 Cu at 2.35 Å", "O5": "1 Se at 1.64 Å and 1 Li at 2.00 Å", "O6": "1 Se at 1.71 Å, 1 Cu at 1.95 Å and 2 Li at 1.99 and 2.83 Å", "O7": "1 Se at 1.70 Å, 1 Cu at 1.97 Å and 1 Li at 2.00 Å"}, "shortest_distances_of_other_pairs_Å": {"Li–Se": 3.11, "Li–Cu": 3.36, "Cu–Cu": 3.66, "Li–Li": 3.7}, "lowest_mixture_of_other_formulas": [{"formula": "CuSeO3", "space_group": "Pbca", "share_of_atoms": 0.435, "formation_energy_eV_per_atom": -0.789, "structure_is_from": "the Materials Project"}, {"formula": "Li2SeO4", "space_group": "R-3", "share_of_atoms": 0.304, "formation_energy_eV_per_atom": -1.569, "structure_is_from": "the Materials Project"}, {"formula": "CuSeO4", "space_group": "Pnma", "share_of_atoms": 0.261, "formation_energy_eV_per_atom": -0.693, "structure_is_from": "the Materials Project"}], "energy_above_that_mixture_meV_per_atom": -3}, "structure": {"cell": {"a": 21.024, "b": 4.987, "c": 14.586, "beta": 129.71}, "sites": [["Li", "8f", 0.1806, 0.0129, 0.376], ["Cu", "4a", 0, 0, 0], ["Cu", "8f", 0.1143, 0.4942, 0.9696], ["Se", "8f", 0.082, 0.4714, 0.7073], ["Se", "8f", 0.1857, 0.0243, 0.0982], ["O", "8f", 0.0047, 0.3495, 0.366], ["O", "8f", 0.081, 0.2786, 0.6126], ["O", "8f", 0.0857, 0.1651, 0.0103], ["O", "8f", 0.0962, 0.2813, 0.8105], ["O", "8f", 0.1572, 0.311, 0.2661], ["O", "8f", 0.1728, 0.1765, 0.4926], ["O", "8f", 0.2216, 0.3112, 0.0818]], "relaxed_in": "r²SCAN", "before_relaxation": {"source": "a calculated one from the Materials Project", "space_group": "C2/c", "cell": {"a": 21.293, "b": 5.064, "c": 14.886, "beta": 129.62}, "sites": [["Li", "8f", 0.1799, 0.0077, 0.3756], ["Cu", "4a", 0, 0, 0], ["Cu", "8f", 0.1132, 0.4987, 0.9704], ["Se", "8f", 0.0829, 0.4729, 0.7071], ["Se", "8f", 0.1845, 0.0277, 0.0972], ["O", "8f", 0.0041, 0.3453, 0.3684], ["O", "8f", 0.0829, 0.2733, 0.6146], ["O", "8f", 0.0844, 0.1724, 0.0103], ["O", "8f", 0.0964, 0.289, 0.8108], ["O", "8f", 0.1586, 0.3095, 0.2658], ["O", "8f", 0.1716, 0.1726, 0.4921], ["O", "8f", 0.2196, 0.3158, 0.0797]]}}, "notes_on_the_results": {"notes": ["Through its 5 O, Li shares edges with 1 Li and 1 Cu, and corners with 2 Cu and 5 Se. Through its 6 O, Cu1 shares corners with 4 Cu (Cu–O–Cu 106 to 143°) and 6 Se. Through its 5 O, Cu2 shares edges with 1 Li and 1 Se, and corners with 2 Li, 2 Cu (Cu–O–Cu 106 to 143°) and 3 Se. Through its 4 O, Se1 shares corners with 2 Li and 4 Cu. Through its 3 O, Se2 shares an edge with 1 Cu, and corners with 3 Li and 2 Cu.", "The relaxed crystal is itself among the listed phases, one from the Materials Project, and the Materials Project or the COD lists a sample in its space group.", "Without a U, the gap in r²SCAN of a compound with moments on an open d shell can be several times too narrow."]}, "run_times": {"relaxation_and_ground_state": ["The learned potential PET-MAD, first guess at the structure, which DFT may not use (46 atoms): 22 s on 4 vCPUs (AMD EPYC).", "r²SCAN single point, 28 runs (spin-polarised): from 11 s (46 atoms, 24 k-points, light settings) to 2.7 min (92 atoms, 48 k-points) on 16 vCPUs (AMD EPYC), summing to 14 min.", "r²SCAN single point (46 atoms, 16 k-points, light settings): 22 s on 4 vCPUs (AMD EPYC).", "r²SCAN relaxation, 4 runs (spin-polarised): from 34 s (46 atoms, 24 k-points, 6 steps) to 1.8 min (92 atoms, 12 k-points, 7 steps) on 16 vCPUs (AMD EPYC), summing to 4.0 min.", "r²SCAN single point with band energies, 2 runs (92 atoms, 48 k-points, spin-polarised): 5.4 min (bands at 77 k-points) and 5.8 min (bands at 74 k-points) on 16 vCPUs (AMD EPYC).", "Together these used 7.7 vCPU-hours."]}}